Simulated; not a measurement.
{"formula": "BN", "space_group": "F-43m", "property": "a dopant's or impurity's charge states, levels and formation energy", "of": {"defect": "Si on B's site"}, "series": ["Guests on B's site in BN (F-43m)", "Si on B's site in different crystals"], "results": {"r²SCAN": {"method": {"name": "r²SCAN supercell at one k-point, searched from several starting structures in PBEsol, corrected for its size, and set against HSE06's band edges, with the energies of the states that are stable or nearly so from a larger supercell of 280 atoms", "program": "VASP 6.6.1 for the supercells and the alignment of the band edges, and our DFT code for the host's permittivities, gap in HSE06 and competing phases, with our own scripts for the search, the relaxations and the size correction", "known_error": "As it's run here, 16 levels of single donors were 0.12 eV from measured ones on average, or 39% of their mean depth. It gave no value for 4 more, which may be the harder ones. The tests of the method as it's run here weren't blind: the calculation, and our rules for which values count, were refined after results on those cases had been seen, though nothing was fitted to them. With earlier builds and no larger supercell, a blind test missed our pass mark on 20 donors, whose depths were 0.15 eV from measured ones on average (75% of the mean depth). Formation energies were checked only for 8 interstitial 3d metals in Si, and were 0.43 eV (16%) from measured ones on average, and mostly too low.", "formation_energies": "They are VASP's, all lowered by 0.05 eV, which is our DFT code's difference from it on single points at a charge of +1, each with its own elements. That is because VASP's PAW files here are lighter."}, "values": {"host_band_gap_in_HSE06_eV": 5.79, "stable_charges": [1, 0], "further_charges_may_be_stable": true, "transition_levels": [{"charges": "+1/0", "above_valence_band_eV": null, "below_conduction_band_eV": null}], "formation_energy_with_fermi_level_at_valence_band_top_eV": {"+1": -0.45, "0": null, "-1": 11.19}, "formation_energy_with_fermi_level_in_mid_gap_eV": 2.44, "growth_for_these_energies": {"favours_the_defect": "most", "chemical_potentials_from_elements_at_0_K_eV": {"Si": 0.0, "B": -0.4}, "in_equilibrium_with": ["elemental Si", "solid Si₃N₄ from the Materials Project"]}}, "bader_charges": {"method": "Bader's partition of r²SCAN's density in our DFT code, on VASP's structures and spins, in units of e. They are usually much smaller than formal charges.", "by_the_cell's_charge": {"+1": {"guest": 3.24, "atom_that_it_replaces": 2.26, "nearest_neighbours": [{"element": "N", "count": 4, "mean_charge": -2.33, "in_the_perfect_crystal": -2.26}]}}}, "second_code": {"method": "Our DFT code repeated the stable states in r²SCAN as single points on VASP's structures and spins, with its own PAW files and its own energies of the elements. It then searched each for a lower electronic state, with the spin free and the atoms held. The structures, the band edges, any change in a larger supercell and any hydrogen-like estimate are taken from the first calculation, so those aren't checked.", "formation_energy_from_the_elements_in_mid_gap": {"VASP_eV": 2.89, "dft_eV": 2.84, "difference_as_percent": -1.7}, "search_by_charge": {"+1": "It found no state more than 0.05 eV lower."}}}, "HSE06": {"method": {"name": "HSE06 supercell at one k-point, with the atoms relaxed from where r²SCAN left them after a search in PBEsol, and corrected for its size, with r²SCAN's changes of energy in a larger supercell of 280 atoms", "program": "Our DFT code, after the semilocal runs in VASP 6.6.1, with our own scripts for the search, the relaxations and the size correction", "known_error": "As it's run here, 19 levels of single donors were 0.10 eV from measured ones on average, or 32% of their mean depth. It gave no value for 1 more, which may be the harder ones. The tests of the method as it's run here weren't blind: the calculation, and our rules for which values count, were refined after results on those cases had been seen, though nothing was fitted to them. With an earlier build of VASP, no larger supercell and the atoms held, a blind test missed our pass mark on 20 donors, whose depths were 0.13 eV from measured ones on average (59% of the mean depth)."}, "values": {"host_band_gap_eV": 5.79, "stable_charges": null, "transition_levels": [{"charges": "+1/0", "above_valence_band_eV": null, "below_conduction_band_eV": null}, {"charges": "0/-1", "above_valence_band_eV": null, "below_conduction_band_eV": null}]}}, "DD-RSH-CAM": {"method": {"name": "DD-RSH-CAM supercell at one k-point, with the atoms relaxed from where r²SCAN left them after a search in PBEsol, and corrected for its size, with r²SCAN's changes of energy in a larger supercell of 280 atoms", "program": "Our DFT code, after the semilocal runs in VASP 6.6.1, with our own scripts for the search, the relaxations and the size correction", "known_error": "As it's run here, 20 levels of single donors were 0.15 eV from measured ones on average, or 50% of their mean depth, and mostly too deep. The tests of the method as it's run here weren't blind: the calculation, and our rules for which values count, were refined after results on those cases had been seen, though nothing was fitted to them. With an earlier build of VASP, no larger supercell and the atoms held, a blind test missed our pass mark on 17 donors, whose depths were 0.19 eV from measured ones on average (79% of the mean depth)."}, "values": {"host_band_gap_eV": 6.54, "stable_charges": [1, -1], "further_charges_may_be_stable": true, "transition_levels": [{"charges": "+1/-1", "above_valence_band_eV": 6.24, "below_conduction_band_eV": 0.3}]}}}, "agreement": "The functionals r²SCAN and DD-RSH-CAM agree that this defect can turn positive (a donor level), but not on whether it can also turn negative (an acceptor level): in r²SCAN it is stable at a charge of +1 and 0; in DD-RSH-CAM at +1 and −1. A level counts here however deep it is, and needn't dope the crystal. Further charges may be stable in each. The defect has no settled list of charges in HSE06. No level has a value in two of them. Levels that aren't settled in r²SCAN and HSE06 are left out of this comparison, and may differ more. These results aren't independent: the hybrids start from r²SCAN's structures and spins, or from each other's, and try no other charge, and r²SCAN takes HSE06's band edges.", "formation_energy_from_the_elements_in_mid_gap": {"about": "The guest comes from its element at 0 K, and any atom that it replaces returns to its own, so no compound limits their chemical potentials. The Fermi level is in the middle of HSE06's gap, and each method has its own lowest charge there. The elements have r²SCAN's structures and magnetic orders in each method, but for weak moments and moves worth under 0.05 eV, and any change that r²SCAN found in a larger supercell is added in each. Unless it's noted otherwise, the r²SCAN and rev-vdW-DF2 values are VASP's, shifted by our DFT code's difference from it on single points in r²SCAN. The HSE06 value comes from the same code and supercells as its levels, with no dispersion forces. The rev-vdW-DF2 value comes from single points in VASP on r²SCAN's structures and spins, at each charge within 0.5 eV of the lowest in r²SCAN. HSE06's and rev-vdW-DF2's formation energies haven't been checked against measurements.", "r²SCAN": {"program": "VASP, shifted towards our DFT code", "charge": 1, "energy_eV": 2.84}, "HSE06": {"program": "our DFT code", "charge": 1, "energy_eV": 2.89, "by_charge_with_fermi_level_at_valence_band_top_eV": {"+1": -0.01}}, "rev-vdW-DF2": {"program": "VASP, shifted towards our DFT code", "charge": 1, "energy_eV": 3.16}, "agreement": {"on_the_sign": "they agree", "spread_eV": 0.32, "spread_as_percent_of_the_mean_size": 11}}, "explaining_quantities": {"about": "These are for the first supercell, and the charges that came out stable, except those whose energy is only an estimate. Each functional relaxes from the last one's structure, and stops once it's predicted to gain under 8 meV more (16 in r²SCAN, after its first step), so distances may be a few hundredths of an Å off its own minimum, or still the last one's. One k-point can split bonds that should be equal, by as much as 6% for a soft centre in a narrow gap, and so a splitting of that size doesn't show a real distortion. A guest's move off its site may be false too. Orbitals are Kohn–Sham ones at the supercell's one k-point, which misses the band edges, and count from that functional's own valence-band top with no correction for the cell's charge, so they aren't transition levels. The nearest atoms needn't all be bonded.", "host_band_edges_on_r²SCAN's_structure_with_the_mean_potentials_aligned": {"r²SCAN": {"valence_band_top_eV": 0.0, "conduction_band_bottom_eV": 4.98}, "HSE06": {"valence_band_top_eV": -0.7, "conduction_band_bottom_eV": 5.09}}, "host_static_permittivity_in_r²SCAN_principal_values": [6.9, 6.9, 6.9], "r²SCAN": {"moments_and_shares": "within VASP's atomic spheres", "nearest_atoms_of_the_replaced_atom_Å": {"N": [1.56, 1.56, 1.56, 1.56]}, "by_charge": {"+1": {"nearest_atoms_Å": {"N": [1.67, 1.67, 1.67, 1.67]}, "guest_off_its_site_Å": 0.0, "largest_move_of_a_host_atom_Å": 0.11, "the_cell's_moment_μB": 0, "highest_filled_orbital": {"eV": -0.24, "percent_on_the_guest": 0}, "lowest_empty_orbital": {"eV": 5.46, "percent_on_the_guest": 4}}}}, "HSE06": {"moments_and_shares": "Hirshfeld's and Voronoi's, in our DFT code", "nearest_atoms_of_the_replaced_atom_Å": {"N": [1.56, 1.56, 1.56, 1.56]}, "by_charge": {"+1": {"is_settled": false, "nearest_atoms_Å": {"N": [1.68, 1.68, 1.68, 1.68]}, "guest_off_its_site_Å": 0.0, "largest_move_of_a_host_atom_Å": 0.12, "the_cell's_moment_μB": 0, "highest_filled_orbital": {"eV": -0.27, "percent_on_the_guest": 0}, "lowest_empty_orbital": {"eV": 6.28, "percent_on_the_guest": 5}}, "-1": {"is_settled": false, "nearest_atoms_Å": {"N": [1.7, 1.7, 1.7, 1.81], "B": [1.93]}, "guest_off_its_site_Å": 0.22, "largest_move_of_a_host_atom_Å": 0.53, "the_cell's_moment_μB": 0, "highest_filled_orbital": {"eV": 3.57, "percent_on_the_guest": 14}, "lowest_empty_orbital": {"eV": 6.58, "percent_on_the_guest": 2}}}}, "DD-RSH-CAM": {"moments_and_shares": "Hirshfeld's and Voronoi's, in our DFT code", "nearest_atoms_of_the_replaced_atom_Å": {"N": [1.56, 1.56, 1.56, 1.56]}, "by_charge": {"+1": {"nearest_atoms_Å": {"N": [1.68, 1.68, 1.68, 1.68]}, "guest_off_its_site_Å": 0.0, "largest_move_of_a_host_atom_Å": 0.12, "the_cell's_moment_μB": 0, "highest_filled_orbital": {"eV": -0.28, "percent_on_the_guest": 0}, "lowest_empty_orbital": {"eV": 7.07, "percent_on_the_guest": 4}}, "-1": {"nearest_atoms_Å": {"N": [1.7, 1.7, 1.7, 1.81], "B": [1.93]}, "guest_off_its_site_Å": 0.22, "largest_move_of_a_host_atom_Å": 0.54, "the_cell's_moment_μB": 0, "highest_filled_orbital": {"eV": 3.7, "percent_on_the_guest": 14}, "lowest_empty_orbital": {"eV": 7.36, "percent_on_the_guest": 2}}}}}, "structure": {"host": {"relaxed_in": "r²SCAN", "relaxed_by": "our DFT code", "cell": {"a": 3.61}, "sites": [["B", "4a", 0, 0, 0], ["N", "4c", 0.25, 0.25, 0.25]], "starting_structure": "a measured one from the Crystallography Open Database"}, "defect_in_r²SCAN": {"supercell_vectors_Å": [[-7.219, 0.0, 7.219], [0.0, 7.219, 7.219], [-7.219, 7.219, 0.0]], "the_16_nearest_atoms_from_the_guest_by_charge_Å": {"+1": [["N", 0.96, 0.96, 0.96], ["N", -0.96, -0.96, 0.96], ["N", 0.96, -0.96, -0.97], ["N", -0.96, 0.96, -0.97], ["B", -1.84, 0.0, 1.84], ["B", -1.84, 1.84, 0.0], ["B", -1.84, -1.84, 0.0], ["B", -1.84, 0.0, -1.84], ["B", 0.0, 1.84, 1.84], ["B", 1.84, 0.0, 1.84], ["B", 1.84, 0.0, -1.84], ["B", 0.0, 1.84, -1.84], ["B", 1.84, 1.84, 0.0], ["B", 1.84, -1.84, 0.0], ["B", 0.0, -1.84, 1.84], ["B", 0.0, -1.84, -1.84]]}}}, "notes": {"on all the methods": ["Charges from +1 to −1 were calculated, in a supercell of 128 atoms whose images lie 10.2 Å apart. There, at one mean-value k-point, away from Γ, VASP relaxed 32 defect structures with PBEsol, and then, with r²SCAN, the best at each charge that the defect held. A relaxation stops, often at its first step in the second functional, once it is predicted to gain under 4 meV more in the first or 8 meV in the second (16 after its first step), and that gain is counted. One that runs out of steps may have up to 50 meV left. The size correction (after Kumagai and Oba) uses a static permittivity of 6.9. Of the structures in PBEsol, 20 began from random distortions, at charges of +1, 0 and −1. Where PBEsol left other forms near the best there, the lowest few were relaxed in r²SCAN too. Last, two in PBEsol began from the best structure of a nearby charge. That stage found no clearly lower state that is counted.", "At a charge of −1 the extra electrons spread widely from each of the search's usual starting structures that settled in PBEsol, whose conduction band lies too low. So three distorted starting structures were relaxed again at a k-point where that band lies 0.51 eV higher. The lowest structure that kept those electrons localised was relaxed in r²SCAN at the usual k-point, and kept them there too.", "Only the nearest neighbours are listed, so longer bonds may be left out.", "Every value leaves out spin–orbit coupling, which in r²SCAN hardly changes the host's gap.", "The host was relaxed with its symmetry kept. On a coarser k-mesh that both codes took, VASP's gap with the supercell's PAW files differs from our DFT code's in HSE06 by −0.008 eV (−0.1%), and in DD-RSH-CAM by −0.005 eV (−0.1%).", "DD-RSH-CAM's share of exact exchange comes from the electronic permittivity in r²SCAN, and wasn't made self-consistent. Fitted to the screening in the random-phase approximation on r²SCAN's bands, its inverse range is 1.65 Å⁻¹.", "The search can still miss a lower structure. In 91 settled defects of a random sample, twelve further random starting structures at each charge that they held lowered the least energy at some Fermi level by over 0.1 eV in 11, in r²SCAN's first supercell. The median of those falls was 0.4 eV (17% of the gap), and the largest 1.9 eV. Counting unstable charges too, 27 of 424 states fell by over 0.1 eV. This record's values include no such further random structures.", "To scale any error here, 0.1 eV is 1.7% of this crystal's gap in HSE06. The tests and other runs of ours that the methods' notes cite mostly used earlier builds of the programs."], "on r²SCAN": ["Aligned by the mean electrostatic potential, HSE06's valence-band top lies 0.70 eV below r²SCAN's, and its conduction-band bottom 0.11 eV above r²SCAN's, whose gap is 4.98 eV with the supercell's settings. Unless it is said below, a deep level stays put while those edges move, so its depth changes by that edge's shift.", "With r²SCAN, VASP also relaxed the states that are stable or nearly so in a larger supercell, of 280 atoms whose images lie 13.0 Å apart, and corrected them likewise. That changed their energies by −0.04 eV at +1 and −0.15 eV at −1. The results include those changes, while the structures are the first cell's. Any other charge takes the change of the nearest one that was repeated. Counting from the valence-band top, the first cell alone gave (+1/0) not settled.", "The level (+1/0) isn't settled: at a charge of 0, the search for a trapped electron found, as its lowest, one that has at most a quarter of its orbital on any one atom, and whose depth this method can't give. It isn't known whether the defect can turn negative.", "At a charge of +1, it has 4 N at 1.67 Å, where B had 4 N at 1.56 Å.", "At a charge of −1 it or the atoms near it can rearrange, but the best such structure that was found misses being stable by 0.17 eV where it comes nearest: it has 4 N at 1.68 to 1.80 Å and 1 B at 1.93 Å, where B had 4 N at 1.56 Å.", "These further numbers aren't settled. A state at a charge of 0 isn't counted, since a carrier might trap itself more deeply. If it is counted, then by r²SCAN's own states, at +1, 0 and −1, (+1/0) lies 0.16 eV inside the conduction band. A carrier in a wide orbital is counted from its band edge there, and moves with it from r²SCAN to HSE06. The energy of an electron in a wide orbital depends on the cell. At its one k-point, the perfect crystal's lowest empty level lies 0.73 eV above the conduction-band bottom. At a charge of 0 the search for a trapped electron found one that is bound by 0.13 eV, but only 15% of it lies on its leading atom. The distortion that traps the electron costs 0.83 eV, so that its light would peak at 4.83 eV.", "These numbers aren't settled, and are only for information. With the Fermi level at the valence-band top, the formation energy came out at 5.23 eV or less at a charge of 0. A bound isn't a run's energy, but that of the next charge with a weakly bound carrier added.", "N₂ is taken as no richer than at 1000 K and 1 bar, and all else is at 0 K. With the Fermi level less than 0.45 eV above the valence-band top its energy is below zero, so it would form until it had pushed the Fermi level back.", "HSE06 often makes so wide a gap too narrow, by a few tenths of an eV or, in the widest, by over 2 eV, so levels may lie further from one edge or both than is given, and one just inside the true gap may be missed. The edges' error also passes into the formation energies of charged states, and of those with a shallow or localised carrier.", "The chemical potentials rest on energies at 0 K in r²SCAN, by our DFT code, of the elements, the host and any competing phases, each relaxed within its symmetry and searched for lower magnetic states in small cells. Those phases were picked from lists of known and predicted crystals by earlier calculations and learned potentials' estimates, so one may have been missed. Unmeasured cells that seem to be only the host with a little of the guest weren't counted."], "on HSE06": ["Our DFT code then relaxed the perfect cell and three of the defect's structures in HSE06, on the same lattice. The perfect cell's atoms hardly moved. The valence-band top is the perfect cell's highest level, moved by HSE06's step from its k-point to the true top, and the gap of 5.8 eV is HSE06's by our DFT code.", "At each structure's end our DFT code searched for a lower electronic state, with the net spin free. The atoms were held in that search, so it can miss a state that is lower only once they have moved. For the states that count it found none more than 0.03 eV lower.", "With r²SCAN, VASP also relaxed the states that are stable or nearly so in a larger supercell, of 280 atoms whose images lie 13.0 Å apart, and corrected them likewise. That changed their energies by −0.04 eV at +1 and −0.15 eV at −1. HSE06 wasn't run in that cell, and its energies at those charges are given the same changes. Any other charge takes the change of the nearest one that was repeated.", "As the Fermi level rises through the gap, the defect's charge seems to go from +1 to 0, then −1. (+1/0) isn't settled: at a charge of 0, the search for a trapped electron found, as its lowest, one that has at most a quarter of its orbital on any one atom, and whose depth this method can't give. Whatever that state's energy, the charges +1 and −1 cross 5.73 eV above the valence-band top and 0.06 eV below the conduction-band bottom, so the donor level is at least that deep. (0/−1) isn't settled: at a charge of 0, the search for a trapped electron found, as its lowest, one that has at most a quarter of its orbital on any one atom, and whose depth this method can't give. The charge of −1 may not be stable at all, since the state at a charge of 0 may lie lower.", "Counting from the valence-band top, the study from r²SCAN's energies, in the same gap, has (+1/0) not settled.", "At a charge of +1, it has 4 N at 1.68 Å, where B had 4 N at 1.56 Å. At a charge of −1, it has 4 N at 1.70 to 1.81 Å and 1 B at 1.93 Å, where B had 4 N at 1.56 Å.", "The defect's own relaxation in HSE06 gained 0.02 eV at +1, 0.02 eV at 0 and 0.02 eV at −1.", "These further numbers aren't settled. By HSE06's own states, at +1, 0 and −1, (+1/0) lies 0.02 eV inside the conduction band. The energy of an electron in a wide orbital depends on the cell. At its one k-point, the perfect crystal's lowest empty level lies 0.76 eV above the conduction-band bottom, and the electron gains up to 0.17 eV by exchange with itself.", "HSE06 often makes so wide a gap too narrow, by a few tenths of an eV or, in the widest, by over 2 eV, so levels may lie further from one edge or both than is given, and one just inside the true gap may be missed."], "on DD-RSH-CAM": ["Our DFT code then relaxed the perfect cell and three of the defect's structures in DD-RSH-CAM, on the same lattice. The perfect cell's atoms hardly moved. The valence-band top is the perfect cell's highest level, moved by DD-RSH-CAM's step from its k-point to the true top, and the gap of 6.5 eV is DD-RSH-CAM's by our DFT code. DD-RSH-CAM's share of exact exchange falls from 100% at short range to 22% at long range, which is the inverse of the crystal's electronic permittivity, and is half way between at 0.3 Å.", "At each structure's end our DFT code searched for a lower electronic state, with the net spin free. The atoms were held in that search, so it can miss a state that is lower only once they have moved. For the states that count it found none more than 0.03 eV lower.", "With r²SCAN, VASP also relaxed the states that are stable or nearly so in a larger supercell, of 280 atoms whose images lie 13.0 Å apart, and corrected them likewise. That changed their energies by −0.04 eV at +1 and −0.15 eV at −1. DD-RSH-CAM wasn't run in that cell, and its energies at those charges are given the same changes. Any other charge takes the change of the nearest one that was repeated.", "As the Fermi level rises through the gap, the defect's charge goes from +1 to −1. (+1/−1) lies 6.24 eV above the valence-band top and 0.30 eV below the conduction-band bottom. It takes more than one electron at once, but there the charge 0 lies 0.07 eV higher, so near that a negative U isn't shown.", "Counting from the valence-band top, the study from r²SCAN's energies, in HSE06's gap of 5.8 eV, has (+1/0) not settled.", "At a charge of +1, it has 4 N at 1.68 Å, where B had 4 N at 1.56 Å. At a charge of −1, it has 4 N at 1.70 to 1.81 Å and 1 B at 1.93 Å, where B had 4 N at 1.56 Å.", "The defect's own relaxation in DD-RSH-CAM gained 0.02 eV at +1, 0.02 eV at 0 and 0.02 eV at −1.", "The following capture's numbers are only for information, and aren't settled, since one of its two states isn't counted as stable. At a charge of −1 the defect can capture a hole from the valence-band top, which frees 6.18 eV. Its luminescence isn't settled, since a carrier has a wide orbital, which in so small a cell gains too much by exchange with itself, so these numbers are only for information. The atoms then move, by 2.5 amu^½ Å in mass-weighted distance, and give 1.94 eV to phonons, so the emission peaks at 4.23 eV. Of that relaxation, 0.17 eV is the correction for the cell's size, mostly for the ions' polarisation beyond it. The motion and its forces are only those within the cell. By the forces that set off that motion, the phonons' mean energy is 97 meV, and so the Huang–Rhys factor is 20. That makes the band 1.02 eV wide at half its height in the cold, and 1.04 eV at 300 K. The two states' parabolas cross 2.3 eV up, which is the classical barrier to capture without light. Any error in DD-RSH-CAM's gap passes into these energies. This capture is at the level (0/−1), 6.18 eV above the valence-band top and 0.37 eV below the conduction-band bottom. That isn't among the levels above, since the state at a charge of 0 misses being stable by 0.07 eV where it comes nearest. In that state, with one unpaired electron, it has 4 N at 1.69 Å, where B had 4 N at 1.56 Å."]}, "run_times": ["HSE06 single point, with a search for lower states, in our DFT code (128 atoms): 215 s on 8 vCPUs (AMD EPYC).", "HSE06 relaxation, with a search for lower states, in our DFT code (128 atoms): 81 s on 8 vCPUs (AMD EPYC).", "HSE06 band edges of the host in our DFT code (2 atoms): 5 s on 16 vCPUs (AMD EPYC).", "HSE06 relaxation, with a search for lower states, in our DFT code, 2 runs (128 atoms): 17 to 21 s each on one H100.", "HSE06 relaxation, with a search for lower states, in our DFT code (128 atoms): 24 s on one H200.", "DD-RSH-CAM single point, with a search for lower states, in our DFT code (128 atoms): 271 s on 8 vCPUs (AMD EPYC).", "DD-RSH-CAM relaxation, with a search for lower states, in our DFT code (128 atoms): 178 s on 8 vCPUs (AMD EPYC).", "DD-RSH-CAM band edges of the host in our DFT code (2 atoms): 8 s on 16 vCPUs (AMD EPYC).", "DD-RSH-CAM relaxation, with a search for lower states, in our DFT code, 2 runs (128 atoms): 21 to 29 s each on one H200.", "DD-RSH-CAM relaxation, with a search for lower states, in our DFT code (128 atoms): 31 s on one H100.", "DD-RSH-CAM single point, with a search for lower states, in our DFT code (128 atoms): 20 s on one H100.", "HSE06 single point of a reference in our DFT code, 2 runs (2 to 12 atoms): 13 to 19 s each on 8 vCPUs (AMD EPYC).", "r²SCAN single point, with a search for lower states, in our DFT code, 2 runs (128 atoms): 37 to 38 s each on 8 vCPUs (AMD EPYC).", "r²SCAN single point of a reference in our DFT code, 2 runs (2 to 12 atoms): 3 s each on 8 vCPUs (AMD EPYC)."]}